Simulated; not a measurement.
{"material": "Fm-3m VH₂(111) on Fd-3m Fe₃O₄(111)", "family": "joints between two conductors", "design": {"substrate": "Fe3O4", "film": "VH2", "fit": 1}, "method": "Our DFT code. r²SCAN+rVV10 with PAW at 480 eV and a dipole correction, on two stoichiometric slabs that meet at one interface, in vacuum. Each slab is about 12 Å thick. The learned potential PET-MAD, with D3, thins the strained film, relaxes each slab's far face, and searches the placings of a few stored endings. It moves a magnetic metal, and some other magnets, only as a whole, and those thin as a usual metal does. For up to three pairs of endings, DFT then relaxes up to 6 Å on each side of the interface, with the rest of the film rigid, and the same atoms of each slab alone. The values are those of the pair with the highest work of separation less the cost of its two cuts, which is the potential's less what the bare slabs gain in DFT. The crystals were relaxed once beforehand in VASP's r²SCAN+rVV10, and PET-MAD ranked their faces.", "check_against_measurements": {"summary": "The works were compared with published values for 30 pairs. The 6 pairs of solid elements, whose values rest on estimated surface energies, were 0.27 J/m² off (root mean square), but the 24 of a metal on a carbide, nitride or boride, mostly measured as liquid drops and then raised by 28% (the median by which the solid metals' calculated surface energies exceed their liquids' measured surface tensions), were 1.3 J/m² too high on average, and their differences hardly beat predicting none (1.15 against 1.26 J/m²). The work functions of 41 faces, nearly all of elements, were 0.31 eV off, and 0.11 eV too low on average. Works between other compounds, and the distance, are unchecked. About a fifth of the library was added after this comparison: most of its magnets, ordered alloys and semimetals, every crystal of over 24 atoms, and those with Pr, Nd or a noble gas.", "properties": {"work of separation": {"bar": "missed, with an error in a change of 1.18 J/m², against a bar of 0.45 and 1.44 for predicting no change", "least_change_taken_as_resolved": "1.45 J/m²"}, "contact potential": {"bar": "missed, with an error in a change of 0.41 eV, against a bar of 0.30 and 0.82 for predicting no change", "least_change_taken_as_resolved": "0.45 eV"}}}, "no_result": "The electrons did not reach self-consistency.", "run_times": ["structure search with the learned potential PET-MAD and D3 (90 atoms): 162 s on 16 vCPUs (AMD EPYC).", "r²SCAN+rVV10 relaxation of a slab in our DFT code, with no result, 2 runs: 3,057 to 3,058 s each on 16 vCPUs (AMD EPYC).", "r²SCAN+rVV10 relaxation of a slab in our DFT code, 3 runs (42 to 48 atoms): 58 to 674 s each on 16 vCPUs (AMD EPYC).", "r²SCAN+rVV10 single point of a slab in our DFT code, 3 runs (42 to 48 atoms): 15 to 227 s each on 16 vCPUs (AMD EPYC, Intel Xeon)."]}